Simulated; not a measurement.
{"formula": "Ba5Sr4", "space_group": "I4/mmm", "property": "surface energy and work function", "of": {"face": "(1 1 0)", "termination": "BaSr2, with 3 Ba at 3.55 Å beneath it as cut"}, "method": {"name": "r²SCAN on a slab", "program": "dft"}, "notes": ["The cut breaks 11.2 Sr–Sr (4.22 to 4.76 Å), 7.5 Ba–Sr (4.93 Å) and 3.7 Ba–Ba (4.30 Å) bonds per nm², for the two new faces together.", "The slab is bare and stoichiometric. A learned potential (PET-OMat) chose its cut and starting positions, from which r²SCAN relaxed it."], "caution": "Some of these results are doubtful; see the notes after them.", "structure": {"cell": {"a": 14.831, "c": 5.094}, "sites": [["Ba", "2a", 0, 0, 0], ["Ba", "8h", 0.3325, 0.3325, 0], ["Sr", "8i", 0.3397, 0, 0]], "relaxed_in": "r²SCAN", "starting_structure": "a calculated one from the Alexandria database", "slab": {"atoms": 18, "thickness_A": 21.0, "surface_cell": {"a": 5.09, "b": 10.79, "gamma": 76.3}}}, "values": {"surface_energy_J_per_m2": null, "work_function_eV": null}, "ground_state": {"method": "r²SCAN", "program": "dft", "energy_above_hull_meV_per_atom": 2, "magnetic_order": "ferromagnetic", "kind_of_order_is_decided_in_this_method": false}, "notes_on_the_results": {"notes": ["The slab, or the cell that it's set against, may not have kept the crystal's state of spins and orbitals. So its figures are unreliable, and none is given as a value.", "The remaining notes are on the crystal's structure and ground state.", "The magnetic order is undecided, since the runs disagree on how the lowest states rank. DFT often gives a metal weak moments that the real one lacks, so this one's may not be real."], "on_the_method": {"known_error": "None applies, since it gives no value."}}, "run_times": {"this_property": ["The learned potential PET-OMat, first guess at the structure, which DFT may not use (9 atoms): 25 s on 4 vCPUs (AMD EPYC).", "The learned potential PET-OMat, screening and relaxations of candidate slabs, 4 runs (at most 96 atoms): from 37 s (1 face) to 2.2 min (12 faces) on 16 vCPUs (AMD EPYC), summing to 4.2 min.", "r²SCAN relaxation in a fixed cell, 5 runs (spin-polarised, cell with vacuum): from 4.0 min (18 atoms, 24 k-points, 5 steps) to 39 min (54 atoms, 9 k-points, 9 steps) on 16 vCPUs (Intel Xeon), summing to 76 min.", "r²SCAN single point, 9 runs (spin-polarised): from 3.6 min (18 atoms, 224 k-points) to 18 min (54 atoms, 16 k-points, cell with vacuum) on 16 vCPUs (Intel Xeon), summing to 88 min.", "Together these used 45 vCPU-hours.", "These runs were for 5 cuts of its faces together."]}}